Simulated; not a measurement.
{"formula": "Co9Se8", "space_group": "Fm-3m", "property": "orbital make-up of the electronic states", "method": {"name": "r²SCAN, with Löwdin's projections of the states", "program": "our DFT code", "known_error": "In our tests on 61 crystals, our DFT code and VASP agreed within 0.05 eV on a centre and 1 point on a share nine times in ten, but another choice of orbitals often changes a share by 10 to 60% of itself, and typically moves a centre by 0.1 eV, or by 0.3 for an early metal's d and 0.7 for a metal's p."}, "notes": ["Our DFT code projects the states on free atoms' orbitals, made orthogonal by Löwdin's method, and our own script averages over energy, so counts and shares are approximate.", "A shell's centre is the mean energy of the middle 80% of its filled states, over all its element's atoms, and its marks are the means around their 10% and 90% points. Its count includes its share of the bonds, so a formally empty shell has one too.", "Energies are from the Fermi level, and states are counted down to −12 eV, or −17 for Se 4p. A shell may have gaps between its marks, so its centre is a mean and needn't be a level. Weight in a distant band can pull a mark far out, and the centre too.", "Densities of states are of both spins, and are converged to about 5%, except beside narrow peaks and in dips. Those at the Fermi level are averaged over about 0.1 eV, so beside a steep edge they take in its tail.", "The rest of the states lies in shells that aren't named, such as most elements' outer s, or in no orbital, as between the atoms. Most metals' empty p shells aren't projected on, so their neighbours' counts and shares take in part of that weight.", "These states are calculated without spin–orbit coupling, which would split Se 4p.", "The remaining notes are on the crystal's structure and ground state.", "r²SCAN can give a metal moments that are too large, or that the real one lacks, and can choose the wrong order.", "r²SCAN puts the magnetic metals Cr, Fe and Co too low in energy beside many of their compounds, so this crystal's energy above the hull may be too high."], "caution": "The crystal's structure or ground state is in some doubt; see the notes after the results.", "structure": {"cell": {"a": 10.42}, "sites": [["Co", "4a", 0, 0, 0], ["Co", "32f", 0.378, 0.378, 0.378], ["Se", "8c", 0.25, 0.25, 0.25], ["Se", "24e", 0.2358, 0, 0]], "relaxed_in": "r²SCAN", "starting_structure": "a calculated one from the Materials Project"}, "values": {"filled_shells": {"Co 3d": {"electrons_per_atom": 7.8, "centre_eV": -2.12, "lower_mark_eV": -4.6, "upper_mark_eV": -0.7}, "Se 4p": {"electrons_per_atom": 4.5, "centre_eV": -4.74, "lower_mark_eV": -6.6, "upper_mark_eV": -1.9}}, "states_at_the_fermi_level_per_eV_per_atom": 0.53, "mean_states_per_eV_per_atom_in_ranges_from_the_fermi_level": {"−1.5 to 0 eV": 1.11, "−0.3 to 0 eV": 0.42, "0 to 0.3 eV": 0.57, "0 to 1.5 eV": 0.76}, "shares_at_the_fermi_level_percent": {"Co 3d": 73, "Se 4p": 20, "the rest": 8}, "states_at_the_fermi_level_per_eV_per_atom_of_its_element": {"Co 3d": 0.73, "Se 4p": 0.22}}, "ground_state": {"method": "r²SCAN", "program": "our DFT code", "energy_above_hull_meV_per_atom": 88, "magnetic_order": "ferrimagnetic", "kind_of_order_is_decided_in_this_method": false}, "notes_on_the_results": {"notes": ["Within 1.5 eV of the Fermi level the density of states, per eV and atom and averaged over about 0.1 eV, is highest (1.65) at the lower end of that range. Within 1.5 eV of the Fermi level it is lowest (0.39) at −0.20 eV.", "The remaining notes are on the crystal's structure and ground state.", "The magnetic order is undecided, since the lowest states are too close to rank with confidence.", "In its magnetic order, a distortion strains the crystal by up to 0.5% and shifts atoms by up to 0.02 Å, which is averaged out in the structure that is given."]}, "run_times": {"this_property": ["Our DFT code, r²SCAN single point with density of states (17 atoms, 6×6×6 k-mesh, 11×11×11 k-mesh for the density of states, spin-polarised): 3.3 min on 16 vCPUs (AMD EPYC)."]}}